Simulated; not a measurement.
{"film": "amorphous In–Ga–Zn oxide (In:Ga:Zn = 10:1:1)", "defect": "one added H", "method": "Plane-wave PAW DFT in VASP 6.6.1, with the potentials In_d, Ga_d_GW, Zn, O and H, at 450 eV, in a periodic amorphous cell of about 72 metal atoms, made self-consistent at the one k-point (¼, ¼, ¼). Each run begins with a rough one in PBEsol, which in a charged cell gives a BRMIX warning, as it starts from neutral atoms. Every run is a single point at a structure that r²SCAN relaxed in our DFT code, in a cell that a learned potential had quenched. A defect's structure is a minimum from a search about one site. It needn't be the lowest there, nor its charge the stable one. The cell has one defect for about 100 O, and a uniform background cancels any charge. Its O are matched to the perfect film's by the least movement, which also names any vacant site, and a distance from the defect is from the nearest of that site and its H. r²SCAN and LAK are meta-GGAs, and HSE06 is a screened hybrid. A quadrupole coupling, as NMR sees it, is C_Q = eQV_zz/h, where V_zz is the largest principal value in size of the electric field gradient at the nucleus, with the atoms at rest and no spin. η is that tensor's asymmetry, from 0 to 1, and near 1 the sign of C_Q means little. Q is 2.85783 for ²H, −25.58 for ¹⁷O, 772 for ¹¹⁵In, 107 for ⁷¹Ga and 122 for ⁶⁷Zn, in mb (Pyykkö, Mol. Phys. 116, 1328, 2018), the last good to 8%. The cores are frozen, so their polarisation is left out. The atoms described are any H, any hydroxyl's O, the nearest metal to any H on metal and, where electrons are trapped, the nearby metal or pair of metals whose spheres gain most s electrons in r²SCAN. Beside an H, those must also match the metals that hold the electrons in our DFT code. If that leaves no O or no metal, the most changed one is added, which is that within 4 Å whose 1s level the defect moves most, up or down. In, Ga and Zn count as bonded to O within 2.65, 2.35 and 2.5 Å, and to H within 2.45, 2.2 and 2.25, and H to O within 1.3.", "film's_making": "The film is modelled by 7 cubic, periodic and stoichiometric cells of 177 atoms, with no surface and no hydrogen of their own. A learned potential cooled each from a melt, at 30 K/ps from 1,900 to 700 K, at no pressure. Most compositions were cooled more slowly, but those like this one then tend to crystallise. 1 more of this film's cells was dropped for beginning to crystallise. r²SCAN relaxed the cells to zero pressure, though a cube keeps a shear stress of about 1 GPa, and aged them: it put a vacancy (neutral, and +2) or a proton at each O, or a hydride beside each metal atom, relaxed, undid that and relaxed again, and kept any form that was over 0.04 eV lower with no O–O or metal–metal bond. A wider search can still find lower ones. A sputtered or ALD film isn't made so, and its structure may differ.", "known_errors": "Against PySCF's r²SCAN with all electrons in 11 small molecules, the gradients at In, Ga and Zn were on average 10 to 12% too small with the usual potentials, and 2 to 4% with semicore ones, which free the next s and p shells. With either they were about 4% too small at O, and 3% too large at H. In four cells of amorphous InGaZnO₄, semicore potentials raised In's by 10%, Ga's by 9% and Zn's by 4%. No value here is corrected for that. In five defects' cells with the usual potentials, a cutoff of 600 eV or four k-points moved an element's in r²SCAN by under 1% on average. No larger cell was tried, and no second code has repeated a film.", "lab_check": "Against seven measured couplings of Zn, Ga and O in crystalline oxides and hydroxides, r²SCAN's median miss was 20%, which misses our bar of 15%, LAK's 20% and HSE06's 18%. r²SCAN's were 20 to 26% too small at three Ga, 43% at the one Zn, and up to 17% too large at three O. With semicore potentials, which we tried afterwards, its median miss was 18%. We found none at In or H, or in a film.", "series": "Quadrupole couplings: added H atoms in amorphous In–Ga–Zn oxide (In:Ga:Zn = 10:1:1)", "cell": {"name": "cell 3, site 85", "atoms_with_no_defect": "In60 Ga6 Zn6 O105", "side_Å": 13.24, "film's_density_g/cm³": 6.57}, "charge": "+1", "hydrogen_is": "a hydroxyl", "atoms_within_4_Å_of_the_defect_or_described_below,_by_their_numbers_in_this_cell,_xyz_in_Å": "H 177: 0.00 0.00 0.00; O 85: -0.70 0.59 0.30; O 97: 0.60 -1.93 -1.08; O 147: 0.74 1.29 -1.97; O 79: 1.33 -0.84 1.94; In 31: 0.28 2.50 -0.30; In 28: -0.70 -0.57 2.41; In 41: -0.17 -0.43 -2.57; In 18: -2.88 -0.15 -0.21; O 106: -2.12 -1.63 1.21; O 133: -1.94 -1.27 -1.82; O 129: 1.87 2.16 1.11; In 39: 1.90 -2.45 0.53; In 3: -1.34 -2.86 -0.49; O 95: -0.83 1.45 3.11; O 167: 3.47 -0.94 0.08; In 50: 3.07 0.48 1.88; O 162: -0.59 3.56 1.31; O 119: -3.25 1.42 -1.54; O 89: -3.48 1.26 1.17; O 153: -0.05 -3.85 0.90", "nuclei": [{"nucleus": "²H of atom 177", "is": "a hydroxyl's H", "neighbours_(and_how_many_O_each_metal_has)": "nearest O at 0.971 and 2.29 Å; its O has In at 2.23 Å (6 O), In at 2.35 Å (6 O), In at 2.41 Å (6 O)", "C_Q_MHz": {"r²SCAN": 0.282, "LAK": 0.281, "HSE06": 0.284}, "η": {"r²SCAN": 0.04, "LAK": 0.04, "HSE06": 0.04}}, {"nucleus": "¹⁷O of atom 85", "is": "a hydroxyl's O", "neighbours_(and_how_many_O_each_metal_has)": "In at 2.23 Å (6 O), In at 2.35 Å (6 O), In at 2.41 Å (6 O); H at 0.971 Å", "from_the_defect_Å": 0.97, "in_the_perfect_film": "In at 2.15 Å (6 O), In at 2.17 Å (5 O), In at 2.26 Å (6 O), In at 2.42 Å (6 O)", "moved_from_there_Å": 0.33, "in_the_perfect_film_in_r²SCAN": {"C_Q_MHz": 2.99, "η": 0.46}, "C_Q_MHz": {"r²SCAN": -6.45, "LAK": -6.82, "HSE06": -6.38}, "η": {"r²SCAN": 0.42, "LAK": 0.36, "HSE06": 0.46}}, {"nucleus": "¹¹⁵In of atom 50", "is": "the most changed metal within 4 Å", "neighbours": "O at 2.15, 2.18, 2.20, 2.20, 2.28 and 2.32 Å; nearest metal In at 3.18 Å", "from_the_defect_Å": 3.63, "in_the_perfect_film": "O at 2.15, 2.18, 2.19, 2.24, 2.30 and 2.32 Å; nearest metal In at 3.18 Å", "moved_from_there_Å": 0.02, "in_the_perfect_film_in_r²SCAN": {"C_Q_MHz": 79, "η": 0.83}, "C_Q_MHz": {"r²SCAN": -108, "LAK": -108, "HSE06": -114}, "η": {"r²SCAN": 0.93, "LAK": 0.9, "HSE06": 0.96}}], "other_atoms_within_4_Å": {"columns": "the atom (and its neighbours), its distance from the defect in Å, C_Q in MHz in the perfect film in r²SCAN, the same here in r²SCAN, LAK and HSE06, and η here in r²SCAN", "rows": ["O 97 (In4) 2.29 -1.82 1.86 1.70 1.96 0.95", "O 147 (In3) 2.47 3.70 5.10 4.62 5.42 0.56", "O 79 (In3Zn) 2.50 -2.80 3.17 2.99 3.35 0.80", "In 31 (6 O) 2.54 -141 -159 -159 -167 0.80", "In 28 (6 O, was 5 O) 2.58 -131 170 172 179 0.49", "In 41 (5 O, was 6 O) 2.61 -273 149 148 158 0.87", "In 18 (6 O) 2.89 232 314 312 329 0.23", "O 106 (In4) 2.93 1.23 2.09 2.00 2.12 0.88", "O 133 (In4) 2.95 -1.92 -2.38 -2.25 -2.47 0.68", "O 129 (In4) 3.06 1.28 1.36 1.22 1.50 0.77", "In 39 (6 O) 3.14 234 217 217 229 0.84", "In 3 (6 O) 3.20 -132 -137 -135 -145 0.32", "O 95 (In4) 3.53 2.11 2.67 2.53 2.77 0.41", "O 167 (In4) 3.60 -2.77 -2.82 -2.66 -2.92 0.73", "O 162 (In4) 3.84 -2.64 2.28 2.16 2.40 0.94", "O 119 (In4) 3.86 -3.11 -2.93 -2.77 -3.04 0.53", "O 89 (In3) 3.88 -4.20 -4.44 -4.17 -4.62 0.81", "O 153 (In3Zn) 3.96 -1.36 -1.35 -1.37 -1.35 0.66"]}, "run_times": ["r²SCAN ground state, with core levels and field gradients, in VASP, 2 runs (177 to 178 atoms): 654 to 698 s each on 16 vCPUs (AMD EPYC).", "LAK ground state, with core levels and field gradients, in VASP (178 atoms): 663 s on 16 vCPUs (AMD EPYC).", "HSE06 ground state, with core levels and field gradients, in VASP (178 atoms): 3,234 s on 16 vCPUs (AMD EPYC)."]}